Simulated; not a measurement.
{"formula": "NiPd2Cu3", "space_group": "P-1", "property": "orbital make-up of the electronic states", "method": {"name": "r²SCAN, with Löwdin's projections of the states", "program": "our DFT code", "known_error": "In our tests on 61 crystals, our DFT code and VASP agreed within 0.05 eV on a centre and 1 point on a share nine times in ten, but another choice of orbitals often changes a share by 10 to 60% of itself, and typically moves a centre by 0.1 eV, or by 0.3 for an early metal's d and 0.7 for a metal's p."}, "notes": ["Our DFT code projects the states on free atoms' orbitals, made orthogonal by Löwdin's method, and our own script averages over energy, so counts and shares are approximate.", "A shell's centre is the mean energy of the middle 80% of its filled states, over all its element's atoms, and its marks are the means around their 10% and 90% points. Its count includes its share of the bonds, so a formally empty shell has one too.", "Energies are from the Fermi level, and states are counted down to −12 eV. A shell may have gaps between its marks, so its centre is a mean and needn't be a level. Weight in a distant band can pull a mark far out, and the centre too.", "Densities of states are of both spins, and are converged to about 5%, except beside narrow peaks and in dips. Those at the Fermi level are averaged over about 0.1 eV, so beside a steep edge they take in its tail.", "The rest of the states lies in shells that aren't named, such as most elements' outer s, or in no orbital, as between the atoms. Most metals' empty p shells aren't projected on, so their neighbours' counts and shares take in part of that weight.", "The remaining notes are on the crystal's structure and ground state.", "r²SCAN can give a metal moments that are too large, or that the real one lacks, and can choose the wrong order."], "caution": "The crystal's structure or ground state is in some doubt; see the notes after the results.", "values": {"filled_shells": {"Ni 3d": {"electrons_per_atom": 8.8, "centre_eV": -1.64, "lower_mark_eV": -3.8, "upper_mark_eV": -0.4}, "Pd 4d": {"electrons_per_atom": 9.4, "centre_eV": -3.0, "lower_mark_eV": -5.0, "upper_mark_eV": -0.8}, "Cu 3d": {"electrons_per_atom": 9.8, "centre_eV": -2.52, "lower_mark_eV": -4.2, "upper_mark_eV": -1.2}}, "states_at_the_fermi_level_per_eV_per_atom": 0.59, "mean_states_per_eV_per_atom_in_ranges_from_the_fermi_level": {"−1.5 to 0 eV": 1.63, "−0.3 to 0 eV": 0.76, "0 to 0.3 eV": 0.53, "0 to 1.5 eV": 0.35}, "shares_at_the_fermi_level_percent": {"Ni 3d": 43, "Pd 4d": 24, "Cu 3d": 13, "the rest": 19}, "states_at_the_fermi_level_per_eV_per_atom_of_its_element": {"Ni 3d": 1.53, "Pd 4d": 0.42, "Cu 3d": 0.16}}, "structure": {"cell": {"a": 4.448, "b": 4.54, "c": 7.758, "alpha": 91.46, "beta": 103.33, "gamma": 97.55}, "sites": [["Ni", "2i", 0.2509, 0.1274, 0.2897], ["Pd", "2i", 0.2494, 0.121, 0.6246], ["Pd", "2i", 0.2508, 0.6234, 0.1271], ["Cu", "2i", 0.2486, 0.1168, 0.961], ["Cu", "2i", 0.2492, 0.6325, 0.7898], ["Cu", "2i", 0.2514, 0.6156, 0.4607]], "relaxed_in": "r²SCAN", "starting_structure": "a calculated one from the Alexandria database"}, "ground_state": {"method": "r²SCAN", "program": "our DFT code", "energy_above_hull_meV_per_atom": 68, "magnetic_order": "antiferromagnetic", "kind_of_order_is_decided_in_this_method": false}, "notes_on_the_results": {"notes": ["Within 1.5 eV of the Fermi level the density of states, per eV and atom and averaged over about 0.1 eV, is highest (2.30) at the lower end of that range. Within 1.5 eV of the Fermi level it is lowest (0.24) at the upper end of that range.", "The remaining notes are on the crystal's structure and ground state.", "The magnetic order is undecided, since the lowest states are too close to rank with confidence."]}, "run_times": {"this_property": ["Our DFT code, r²SCAN single point with density of states (24 atoms, 192 k-points, 1,125-point k-mesh for the density of states, spin-polarised): 17 min on 16 vCPUs (Intel Xeon)."]}}